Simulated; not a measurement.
{"formula": "K3MnCrO8", "space_group": "R3m", "property": "point defect", "of": {"defect": "N on O's site", "site": ["O", "9b", 0.1821, 0.8179, 0.2984]}, "method": {"name": "r²SCAN supercell at one k-point, searched from several starting structures in PBEsol, corrected for its size, and set against HSE06's band edges", "program": "VASP 6.6.1, with our DFT code for the band edges and the permittivity, and pydefect 0.10.1 for the correction", "known_error": "Twenty-four acceptors' levels were 0.26 eV from measured ones on average, and mostly too deep; formation energies were 0.5 eV off for Schottky and Frenkel pairs, nearly all in halides, and a like calculation of neutral oxygen vacancies was 0.8 eV off."}, "notes": ["Each charge's spin was chosen at a k-point that splits degenerate levels, and in PBEsol unless another came close there, so a higher one may be the true one. Only the nearest neighbours are listed, so longer bonds may be left out."], "caution": "Some of these results are doubtful; see the notes after them.", "structure": {"cell": {"a": 5.755, "c": 21.16}, "sites": [["K", "3a", 0, 0, 0], ["K", "3a", 0, 0, 0.1935], ["K", "3a", 0, 0, 0.4054], ["Mn", "3a", 0, 0, 0.6066], ["Cr", "3a", 0, 0, 0.7921], ["O", "3a", 0, 0, 0.5316], ["O", "3a", 0, 0, 0.8696], ["O", "9b", 0.1547, 0.8453, 0.7653], ["O", "9b", 0.1821, 0.8179, 0.2984]], "relaxed_in": "r²SCAN", "starting_structure": "a calculated one from the Materials Project"}, "values": {"stable_charges": null, "transition_levels": null, "formation_energy_with_fermi_level_at_valence_band_top_eV": null, "formation_energy_with_fermi_level_in_mid_gap_eV": null}, "ground_state": {"method": "r²SCAN", "program": "our DFT code", "energy_above_hull_meV_per_atom": 8, "magnetic_order": "none"}, "notes_on_the_results": {"notes": ["Charges from +3 to −1 were calculated, in a supercell of 52 atoms whose images lie 9.7 Å apart. There, at one mean-value k-point, away from Γ, VASP relaxed 21 defect structures with PBEsol, and then, with r²SCAN, the best at each charge that the defect held. A relaxation stops, often at its first step in the second functional, once it is predicted to gain under 4 meV more in the first or 8 meV in the second, and that gain is counted. One that runs out of steps may have up to 50 meV left. The size correction (after Kumagai and Oba) uses a static permittivity of 5.7 to 8.5 by axis. Of three sites it is on the one that is lowest at a charge of −1, by 1.36 and 1.54 eV in PBEsol. Its other charges were started only there, and on another site its levels may differ. Of the four sites that O has, only three were calculated.", "The band edges are HSE06's, by our DFT code, 2.1 eV apart. Aligned by the mean electrostatic potential, HSE06's valence-band top lies 0.64 eV below r²SCAN's, and its conduction-band bottom 0.37 eV above r²SCAN's, whose gap is 1.04 eV with the supercell's settings. Unless it is said below, a deep level stays put while those edges move, so its depth changes by that edge's shift.", "The defect's levels aren't settled, since at a charge of 0 and −1 a run didn't finish or didn't settle, and at a charge of +3 and +2 the whole cell rearranged. Started from the same rearrangement, the perfect supercell gains nothing that matters in PBEsol, so the rearrangement is the defect's own, and reaches too far for this cell.", "The study goes on without counting those runs of the defect, so none of the numbers below is settled. As the Fermi level rises through the gap, the defect's charge goes from +1 to −1. (+1/−1) isn't settled: at a charge of 0, a state that holds its electron may be missing. Whatever that state's energy, the charges +1 and −1 cross 1.76 eV above the valence-band top and 0.29 eV below the conduction-band bottom, so the donor level is at least that deep. The charge of −1 may not be stable at all, since the state at a charge of 0 may lie lower.", "At a charge of −1, it has 1 Mn at 1.57 Å, where O had 1 Mn at 1.60 Å. At a charge of +1, with two unpaired electrons and 57% of the atoms' spin on one Mn, it has 1 O at 1.26 Å, where O had 1 Mn at 1.60 Å (of which 1 Mn is now 1.83 Å away), and lies 1.4 Å off the site, and 2 O atoms have moved 0.8 to 0.9 Å towards the defect's site.", "Formation energy, not settled: 4.75 eV with the Fermi level in mid-gap (3.73 eV at the valence-band top and 5.20 eV at the conduction-band bottom), with chemical potentials, counted from the elements at 0 K, of −1.84 eV for N and 0.00 eV for O, in equilibrium with solid KMn₈O₁₆ from the Materials Project, solid K₃Mn₂O₈ from the Materials Project and solid KNO₃ from the Materials Project. By these energies the crystal can't form from O₂ at 1000 K and 1 bar (−1.10 eV for O), so, of the growths that its competing phases allow, the one that needs the least of that gas is taken, whether or not it is the best. These energies put the crystal 6 meV per atom above its competing phases of other formulas, which is within the functional's error, so it is taken as level with them, which narrows the chemical potentials' range or fixes them.", "At a charge of +3, +2, 0 and −1 at least one starting structure didn't settle, or rearranged the whole cell, and is left out. The spin isn't settled, since with no unpaired electrons the charge of +1 lies only about 0.10 eV higher than with two.", "These further numbers aren't settled. States at a charge of +3 and +2 aren't counted, since the whole cell rearranged. If they are counted, then by r²SCAN's own states, at +3, +2, +1, 0 and −1, (+3/+2) lies 0.03 eV above the valence-band top, (+2/+1) lies 0.42 eV below the conduction-band bottom and (+1/0) lies 0.30 eV inside the conduction band. The formation energy in mid-gap is then 4.15 eV, under the conditions of growth that favour the defect most.", "The remaining notes are on the crystal's structure and ground state.", "At its size, the gap in r²SCAN is typically 20 to 40% too narrow, by our tests, and can be under half the real one."]}, "run_times": {"this_property": ["Our DFT code, r²SCAN single point (13 atoms, 4×4×4 k-mesh): 12 s on 4 vCPUs (Intel Xeon).", "Our DFT code, HSE06 single point with band energies (13 atoms, 108 k-points, bands at 2 k-points): 93 s on 16 vCPUs (Intel Xeon).", "Our DFT code, r²SCAN single point with band energies (13 atoms, 108 k-points, bands at 4 k-points): 18 s on 4 vCPUs (Intel Xeon).", "Our DFT code, r²SCAN DFPT Γ-point phonons, permittivity and Born charges with their ground state (13 atoms, 128 k-points, further k-points of its own for the field's response): 52 s on 16 vCPUs (AMD EPYC).", "pydefect, finite-size charge corrections, 24 runs: 1 to 5 s each on 4 vCPUs, summing to 57 s.", "Its runs, timed or not, include those on the perfect crystal, and any on an element, but not those behind its hull of competing phases."]}}